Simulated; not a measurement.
{"formula": "Pb2Ti3O8", "space_group": "C2/m", "property": "point defect", "of": {"defect": "Tl on Pb's site"}, "method": {"name": "DD-RSH-CAM supercell at one k-point, with the atoms held where r²SCAN+rVV10 left them after a search in PBEsol, and corrected for its size", "program": "VASP 6.6.1, with our DFT code for the band gap and the permittivities, and pydefect 0.10.1 for the correction", "known_error": "Four deep acceptors' levels were 0.4 to 1.2 eV deeper than measured."}, "notes": ["Charges from +1 to −1 were calculated, in a supercell of 65 atoms whose images lie 9.7 Å apart. There, at one mean-value k-point, away from Γ, VASP relaxed nine defect structures with PBEsol, and then, with r²SCAN+rVV10, the best at each charge that the defect held. A relaxation stops, often at its first step in the second functional, once it is predicted to gain under 4 meV more in the first or 8 meV in the second, and that gain is counted. One that runs out of steps may have up to 50 meV left. The size correction (after Kumagai and Oba) uses a static permittivity of 27 to 83 by axis.", "Spin–orbit coupling is left out, and could move a level in the 6p shell of Tl by half an eV or more, though hardly one in its 6s shell.", "Only the nearest neighbours are listed, so longer bonds may be left out.", "The remaining notes are on the crystal's structure and ground state.", "The gap in r²SCAN+rVV10 is typically 20 to 30% too narrow, by our tests."], "values": {"host_band_gap_eV": 3.67, "stable_charges": [1, -1], "transition_levels": [{"charges": "+1/-1", "above_valence_band_eV": 1.26, "below_conduction_band_eV": 2.41}]}, "structure": {"cell": {"a": 12.214, "b": 5.999, "c": 5.133, "beta": 109.71}, "sites": [["Pb", "4i", 0.2933, 0, 0.8368], ["Ti", "2a", 0, 0, 0], ["Ti", "4h", 0, 0.2591, 0.5], ["O", "4i", 0.0874, 0, 0.3974], ["O", "4i", 0.4022, 0, 0.5365], ["O", "8j", 0.0905, 0.2273, 0.8908]], "relaxed_in": "r²SCAN+rVV10", "starting_structure": "a calculated one, made by putting other elements into a structure from the Materials Project or the Crystallography Open Database and relaxing it with the learned potential PET-OMat"}, "ground_state": {"method": "r²SCAN+rVV10", "program": "our DFT code", "energy_above_hull_meV_per_atom": 39, "magnetic_order": "none"}, "notes_on_the_results": {"notes": ["VASP then ran DD-RSH-CAM on four of the defect's structures and on the perfect cell, with the atoms held. Those are the states that were stable in r²SCAN or might become so, and the hybrid hasn't tested any other charge. The valence-band top is the perfect cell's highest level, moved by r²SCAN's step from its k-point to the true top, and the gap of 3.7 eV is DD-RSH-CAM's by our DFT code. These values leave out spin–orbit coupling, which narrows the ground state's gap by 0.06 eV. DD-RSH-CAM's share of exact exchange falls from 100% at short range to 18% at long range, which is the inverse of the crystal's electronic permittivity, and is half way between at 0.4 Å. Where a band edge is made of d levels whose shell isn't full, DD-RSH-CAM's gap can be far too wide: by 1 to 3 eV in the monoxides from MnO to NiO (Liu et al., 2020, J. Phys.: Condens. Matter 32, 015502). In our tests it is 0.7 eV too wide in TiO₂, whose shell is empty, and in LiCoO₂, whose cobalt has no moment, it is 6.5 eV where HSE06 gives 4.2.", "As the Fermi level rises through the gap, the defect's charge goes from +1 to −1. (+1/−1) lies 1.26 eV above the valence-band top and 2.41 eV below the conduction-band bottom. It takes more than one electron at once (negative U), and there the charge 0 lies 0.27 eV higher.", "Counting from the valence-band top, the study from r²SCAN+rVV10's energies, in HSE06's gap of 2.8 eV, has (+1/−1) at 0.81 eV. That puts (+1/−1) 2.01 eV below HSE06's conduction-band bottom.", "At a charge of −1, it has 6 O at 2.47 to 2.98 Å, where Pb had 6 O at 2.30 to 2.92 Å. At a charge of +1, it has 6 O at 2.25 to 2.46 Å, where Pb had 4 O at 2.30 to 2.75 Å."]}, "run_times": {"this_property": ["Our DFT code, r²SCAN DFPT permittivity and Born charges with their ground state (13 atoms, 84 k-points, further k-points of its own for the field's response): 13 s on 16 vCPUs (AMD EPYC).", "Our DFT code, RPA@r²SCAN dielectric matrix at one q-point with its ground state (13 atoms, 4 k-points, 738 empty bands, 150 eV screening cutoff): 10 s on 16 vCPUs (AMD EPYC).", "Our DFT code, DD-RSH-CAM single point (13 atoms, 60 k-points): 51 s on 16 vCPUs (AMD EPYC).", "Our DFT code, r²SCAN single point, 2 runs (13 atoms): 8 s (60 k-points) and 14 s (240 k-points) on 4 vCPUs (Intel Xeon 6975P-C).", "Our DFT code, r²SCAN single point with band energies, 3 runs (13 atoms): from 10 s (60 k-points, bands at 10 k-points) to 32 s (60 k-points, bands at 116 k-points) on 4 vCPUs, summing to 56 s.", "Our DFT code, HSE06 single point (13 atoms, 60 k-points): 39 s on 16 vCPUs (AMD EPYC).", "Our DFT code, r²SCAN DFPT Γ-point phonons, permittivity and Born charges with their ground state (13 atoms, 84 k-points, further k-points of its own for the field's response): 1.9 min on 4 vCPUs (Intel Xeon Platinum 8488C).", "pydefect, finite-size charge corrections, 15 runs: 2 to 3 s each on 4 vCPUs (AMD EPYC), summing to 35 s.", "Its runs, timed or not, include those on the perfect crystal, and the semilocal search for the defect's structures."]}}